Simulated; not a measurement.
{"title": "On GaF₃(01-12) at its fivefold site, one Ga atom takes 1 OCH₃ in exchange for the surface's halide", "sort": "ligand exchange", "process": "A model of a step in thermal atomic layer etching. Materials and reagents are varied systematically, so this pair needn't be a known or workable etch.", "surface": "GaF₃(01-12) at its fivefold site. The reacting atom is one of the top Ga atoms, chosen for its low coordination. It starts with 5 F as neighbours, of which no F is terminal.", "notation": "Each energy is that of its equation's right side less the left, so it's negative where energy is released. What isn't in square brackets is a gas.", "series": [{"series": "On fluorides and fluorinated surfaces, a metal atom takes 1 OCH₃ in exchange for the surface's halide", "what_changes": "the surface", "here": "GaF₃(01-12) at its fivefold site"}, {"series": "On surfaces of GaF₃, a metal atom takes 1 OCH₃ in exchange for the surface's halide", "what_changes": "the face or the site", "here": "GaF₃(01-12) at its fivefold site"}, {"series": "On the fivefold site of the (01-12) face of a trifluoride of corner-sharing octahedra, a metal atom takes 1 OCH₃ in exchange for the surface's halide", "what_changes": "the compound", "here": "GaF₃"}, {"series": "On GaF₃(01-12) at its fivefold site, one Ga atom takes 1 of an anionic ligand in exchange for the surface's halide", "what_changes": "the ligand", "here": "OCH₃"}, {"series": "On GaF₃(01-12) at its fivefold site, one Ga atom takes one OCH₃ after another", "what_changes": "their number", "here": 1}], "method": {"slab": "The slab was cut from the crystal, at r²SCAN+rVV10's lattice, as a stoichiometric and nonpolar one whose ending the learned potential PET-MAD chose. Both its sides were relaxed in r²SCAN+rVV10 before its lowest atoms were held. For this record DFT relaxed all but the 56 held atoms of the slab's 192 (Ga₄₈F₁₄₄), in a periodic cell of 14.21 by 14.21 Å at 86° (2.01 nm²) that is 30 Å high.", "dft": "Plane-wave PAW DFT in our DFT code, with a cutoff of 570 eV (around which the plane waves fade out), the Γ point alone, Gaussian smearing of 0.02 eV and a dipole correction. Each gas is one molecule in a box, at the same cutoff. Structures were converged on r²SCAN+rVV10's own forces, to 0.03 eV/Å unless a doubt says otherwise, by our optimiser, in which a learned potential only chooses the next point. Each energy is then a single point with a search for lower electronic states, magnetic ones included. The values in HSE06-D3(BJ), rev-vdW-DF2, RPBE and ωB97M-V are such single points on r²SCAN+rVV10's structures, and not those methods' own minima or saddles. RPBE has no dispersion term, so can put a state that dispersion binds, as it does a large adsorbed molecule, far too high.", "search": "Each changed surface was searched with the potential PET-MAD-S 1.6, learned from r²SCAN without spin, with D3(BJ) added, in 144 to 480 relaxations from random starts, short hot dynamics, ligands placed anew and hops of anions. Only forms in which every ligand is whole and bonded to the reacting atom, and no other metal atom has moved by over 1.6 Å, were counted. Those counts include a deeper search, from new starts and with more moves of anions, for the surface without its Ga atom and 3 F. The vacancy was also searched without the limit on moves. More starts were then made from these states' forms and their relatives' (with other ligands, or more or fewer, on this slab or a like one), and most were first relaxed and ranked with a second learned potential. Such a start led DFT to the given form of [the surface without its Ga atom and 3 F, with its other metal atoms free to change sites]. This record's counts and times leave out that ranking, and the starts that weren't kept. Molecules' shapes and spins were searched with the learned potential OrbMol-v2. DFT relaxed the lowest one or few of each, and its own lowest is given. A lower form may exist.", "crystal": "The bulk crystal is GaF₃ in the space group R-3c, relaxed in r²SCAN+rVV10, with a 5×5×5 mesh of k-points."}, "known_errors": ["This sort missed our check against the temperatures at which chlorosilanes and TiCl₄ begin to etch fluoride powders, which tests only an order. Over 17 cases, the energy of an atom's whole removal from one flat face in r²SCAN+rVV10 put 28 of 38 like pairs (74%) in the measured order, where the mark was 75% and chance gives 50%. Those cases rest on seven slabs, and no other ligand or sort of surface was tested.", "A search with twice the effort and another seed led DFT to a form of one of the changed surfaces over 0.1 eV lower in 11 of 46 repeated cases (by up to 1.33 eV). Those repeats were made without any deeper search. On halides, slabs with 1.5 to 2.1 times the atoms changed 12 cases' energies by 0.076 eV on average (2.1% of their mean size), and by at most 0.22. VASP, on the same structures and where it found the same total moments, changed 26 cases' energies by 0.035 eV on average (1.3% of their mean size), and by at most 0.18. A finer k-mesh changed 24 cases' energies by 0.007 eV on average (0.2% of their mean size), and by at most 0.08.", "With two or more ligands on the atom, one search alone can miss a far lower form. ", "Molecules and crystals passed our check of the changes between like cases, against measured or tabulated enthalpies, which include the vibrations that these energies lack. r²SCAN+rVV10's mean errors, with their shares of the enthalpies' mean size, were 0.17 eV (5%) for 19 sublimations of halides, 0.10 eV (9%) for 13 gaseous dimers and adducts, 0.31 eV (33%) for 9 gas reactions that each exchange two to four F for Cl (half of it from InF₃ alone) and 0.33 eV (35%) for 4 reactions that form gaseous acetylacetonates. In the first two groups its values mostly lie above the enthalpies. On r²SCAN+rVV10's structures the four shares were 4, 8, 50 and 52% in HSE06-D3(BJ); 11, 10, 39 and 46% in rev-vdW-DF2; 43, 42, 41 and 53% in RPBE; 4, 5, 35 and 24% in ωB97M-V.", "Energies are electronic ones, extrapolated to no smearing, with no zero-point, thermal or entropy terms and no spin–orbit coupling. They hold for this slab and coverage, and the slab's size wasn't varied for this case.", "These are differences between minima. No barrier was calculated, nor any decomposition of the ligands, and each gas is the one written molecule, though some would condense or form larger ones."], "values": [{"quantity": "energy to take up the last ligand from its acid", "definition": "[the starting surface] + CH₃OH → [the surface with 1 OCH₃ on its Ga atom and 1 F fewer] + HF", "eV": {"r²SCAN+rVV10": -0.22, "HSE06-D3(BJ)": -0.24, "rev-vdW-DF2": -0.28, "RPBE": 0.07, "ωB97M-V": -0.28}, "agreement": "The 4 methods with dispersion agree on the sign, and span 0.06 eV, or 27% of r²SCAN+rVV10's value. RPBE, without dispersion, has the opposite sign to r²SCAN+rVV10."}, {"quantity": "energy for the atom to leave with its ligands", "definition": "[the surface with 1 OCH₃ on its Ga atom and 1 F fewer] → [the surface without its Ga atom and 3 F] + GaF₂(OCH₃)", "eV": {"r²SCAN+rVV10": 5.19, "HSE06-D3(BJ)": 4.67, "rev-vdW-DF2": 4.18, "RPBE": 2.46, "ωB97M-V": 5.03}, "agreement": "The 4 methods with dispersion agree on the sign, and span 1.01 eV, or 19% of r²SCAN+rVV10's value. RPBE, without dispersion, has the same sign as r²SCAN+rVV10."}, {"quantity": "energy for the atom to leave as its plain halide", "definition": "[the starting surface] → [the surface without its Ga atom and 3 F] + GaF₃", "eV": {"r²SCAN+rVV10": 4.76, "HSE06-D3(BJ)": 4.23, "rev-vdW-DF2": 3.73, "RPBE": 2.28, "ωB97M-V": 4.55}, "agreement": "The 4 methods with dispersion agree on the sign, and span 1.03 eV, or 22% of r²SCAN+rVV10's value. RPBE, without dispersion, has the same sign as r²SCAN+rVV10."}, {"quantity": "energy of the whole removal from this site", "definition": "[the starting surface] + CH₃OH → [the surface without its Ga atom and 3 F] + GaF₂(OCH₃) + HF", "eV": {"r²SCAN+rVV10": 4.96, "HSE06-D3(BJ)": 4.43, "rev-vdW-DF2": 3.91, "RPBE": 2.53, "ωB97M-V": 4.75}, "agreement": "The 4 methods with dispersion agree on the sign, and span 1.05 eV, or 21% of r²SCAN+rVV10's value. RPBE, without dispersion, has the same sign as r²SCAN+rVV10."}, {"quantity": "energy of the vacancy's healing", "definition": "[the surface without its Ga atom and 3 F] → [the surface without its Ga atom and 3 F, with its other metal atoms free to change sites]", "eV": {"r²SCAN+rVV10": -1.06, "HSE06-D3(BJ)": -1.05, "rev-vdW-DF2": -1.06, "RPBE": -1.36, "ωB97M-V": -1.1}, "agreement": "The 4 methods with dispersion agree on the sign, and span 0.05 eV, or 5% of r²SCAN+rVV10's value. RPBE, without dispersion, has the same sign as r²SCAN+rVV10."}, {"quantity": "energy of the whole removal from the bulk crystal", "definition": "[one Ga atom's share of the bulk crystal] + CH₃OH → GaF₂(OCH₃) + HF", "eV": {"r²SCAN+rVV10": 3.13, "HSE06-D3(BJ)": 2.73, "rev-vdW-DF2": 2.39, "RPBE": 1.39, "ωB97M-V": 2.96}, "agreement": "The 4 methods with dispersion agree on the sign, and span 0.74 eV, or 24% of r²SCAN+rVV10's value. RPBE, without dispersion, has the same sign as r²SCAN+rVV10."}, {"quantity": "dimerisation energy of the product", "definition": "2 GaF₂(OCH₃) → (GaF₂(OCH₃))₂", "eV": {"r²SCAN+rVV10": -2.56, "HSE06-D3(BJ)": -2.39, "rev-vdW-DF2": -2.17, "RPBE": -1.67, "ωB97M-V": -2.49}, "agreement": "The 4 methods with dispersion agree on the sign, and span 0.39 eV, or 15% of r²SCAN+rVV10's value. RPBE, without dispersion, has the same sign as r²SCAN+rVV10."}, {"quantity": "energy to take up the last ligand from another reagent", "definition": "[the starting surface] + Si(CH₃)₃(OCH₃) → [the surface with 1 OCH₃ on its Ga atom and 1 F fewer] + SiF(CH₃)₃", "eV": {"r²SCAN+rVV10": -0.77, "HSE06-D3(BJ)": -0.74, "rev-vdW-DF2": -0.78, "RPBE": -0.55, "ωB97M-V": -0.8}, "agreement": "The 4 methods with dispersion agree on the sign, and span 0.06 eV, or 8% of r²SCAN+rVV10's value. RPBE, without dispersion, has the same sign as r²SCAN+rVV10."}, {"quantity": "energy of the whole removal from this site by that reagent", "definition": "[the starting surface] + Si(CH₃)₃(OCH₃) → [the surface without its Ga atom and 3 F] + GaF₂(OCH₃) + SiF(CH₃)₃", "eV": {"r²SCAN+rVV10": 4.42, "HSE06-D3(BJ)": 3.92, "rev-vdW-DF2": 3.41, "RPBE": 1.92, "ωB97M-V": 4.24}, "agreement": "The 4 methods with dispersion agree on the sign, and span 1.01 eV, or 23% of r²SCAN+rVV10's value. RPBE, without dispersion, has the same sign as r²SCAN+rVV10."}], "notes": ["The energies of leaving and removal are to the vacancy at the atom's own site. Adding the energy of healing gives them once its neighbours have moved."], "states": {"about": "All of these are r²SCAN+rVV10's, unless a key names another method. An atom's number is its place in the cell, and a bonded neighbour is any atom within about 1.3 times the sum of the covalent radii. A slab's gap and edges are those of the whole thin slab at its k-points, surface states and underside included, so they aren't the material's own. Where a molecule has no bound empty level, its LUMO is a state of its box. The dipole is the whole cell's, and is positive where its positive end is on top. Numbers differ from state to state. Positions are those of the reacting atom, its ligands and their bonded neighbours, or of the atoms around a vacancy, with the vacuum along +z.", "each": [{"state": "the starting surface", "formula": "Ga₄₈F₁₄₄", "bonded_neighbours_Å": {"Ga44": "F173 1.83, F96 1.84, F172 1.84, F171 1.85, F175 1.85"}, "bonds_that_tie_it_to_the_surface_Å": {"Ga44": [1.83, 1.84, 1.84, 1.85, 1.85]}, "bader_charges_e": {"Ga44": 2.23}, "gap_eV": {"r²SCAN+rVV10": 4.49, "HSE06-D3(BJ)": 6.03}, "band_edges_from_the_vacuum_eV": {"r²SCAN+rVV10": {"highest_filled": -10.25, "lowest_empty": -5.76}, "HSE06-D3(BJ)": {"highest_filled": -11.43, "lowest_empty": -5.4}}, "dipole_e_Å": 0.0, "positions_Å": "Ga44 1.17 7.77 14.68; F96 -0.48 7.32 15.37; F171 2.97 8.10 14.45; F172 1.01 9.45 15.44; F173 0.60 8.18 12.99; F175 1.55 5.98 14.48"}, {"state": "the surface with 1 OCH₃ on its Ga atom and 1 F fewer", "formula": "Ga₄₈CH₃OF₁₄₃", "other_starts_relaxed_by_dft_lie_higher_by_eV": [0.05, 0.23], "bonded_neighbours_Å": {"Ga44": "F172 1.83, F174 1.86, F96 1.88, F171 1.88, O192 1.86"}, "bonds_that_tie_it_to_the_surface_Å": {"Ga44": [1.83, 1.86, 1.88, 1.88]}, "ligands'_bonds_to_metal_atoms_Å": ["OCH₃: O192–Ga44 1.86, O192–Ga48 1.95"], "rise_from_its_starting_place_Å": 0.0, "bader_charges_e": {"Ga44": 2.18, "O192": -1.2, "sum over the ligands": -0.58}, "gap_eV": {"r²SCAN+rVV10": 3.84, "HSE06-D3(BJ)": 5.14}, "band_edges_from_the_vacuum_eV": {"r²SCAN+rVV10": {"highest_filled": -9.28, "lowest_empty": -5.44}, "HSE06-D3(BJ)": {"highest_filled": -10.21, "lowest_empty": -5.07}}, "dipole_e_Å": 0.36, "positions_Å": "Ga44 1.19 7.83 14.69; Ga48 1.47 11.24 15.15; F96 -0.49 7.27 15.28; F171 3.01 8.12 14.32; F172 0.60 8.20 12.99; F174 1.57 6.01 14.53; O192 1.07 9.40 15.66; C193 1.08 9.16 17.11; H194 2.11 9.24 17.47; H195 0.45 9.91 17.59; H196 0.68 8.17 17.30"}, {"state": "CH₃OH", "formula": "CH₄O", "bonded_neighbours_Å": {"H1": "O2 0.96"}, "bader_charges_e": {"H1": 0.56, "O2": -1.11}}, {"state": "HF", "formula": "HF", "bonded_neighbours_Å": {"H1": "F2 0.92"}, "bader_charges_e": {"H1": 0.72, "F2": -0.72}}, {"state": "the surface without its Ga atom and 3 F", "formula": "Ga₄₇F₁₄₁", "other_starts_relaxed_by_dft_lie_higher_by_eV": [0.08, 0.1, 0.12, 0.19], "bonded_neighbours_Å": {"F170": "Ga40 1.77", "F172": "Ga44 1.72", "F95": "Ga15 1.73", "Ga47": "F180 1.72, F158 1.84, F173 1.89, F166 1.92, F76 1.93", "Ga44": "F172 1.72, F168 1.85, F169 1.89, F98 1.91, F171 1.92", "Ga45": "F179 1.72, F140 1.83, F127 1.86, F148 1.94, F167 1.97", "Ga31": "F174 1.86, F138 1.87, F141 1.90, F139 1.91, F137 1.92, F140 1.94"}, "gap_eV": {"r²SCAN+rVV10": 4.33, "HSE06-D3(BJ)": 5.87}, "dipole_e_Å": 0.64, "positions_Å": "Ga31 8.52 7.81 14.83; Ga44 1.09 4.17 14.93; Ga45 5.00 7.67 15.12; Ga47 1.45 11.27 14.92; F95 12.64 7.85 16.36; F170 0.66 8.26 12.97; F172 1.39 5.84 15.25"}, {"state": "GaF₂(OCH₃)", "formula": "GaCH₃OF₂", "bonded_neighbours_Å": {"Ga1": "F3 1.72, F2 1.73, O4 1.74"}, "bader_charges_e": {"Ga1": 1.99, "F2": -0.71, "F3": -0.7, "O4": -1.15}, "homo_lumo_gap_eV": {"r²SCAN+rVV10": 5.07, "HSE06-D3(BJ)": 6.19}, "positions_Å": "Ga1 7.28 7.79 7.58; F2 7.72 9.46 7.69; F3 6.17 7.35 6.35; O4 7.93 6.61 8.69; C5 8.87 6.99 9.69; H6 9.02 8.08 9.75; H7 8.51 6.64 10.66; H8 9.84 6.52 9.48"}, {"state": "GaF₃", "formula": "GaF₃", "bonded_neighbours_Å": {"Ga1": "F4 1.72, F2 1.72, F3 1.72"}, "bader_charges_e": {"Ga1": 2.07, "F4": -0.69}}, {"state": "the surface without its Ga atom and 3 F, with its other metal atoms free to change sites", "formula": "Ga₄₇F₁₄₁", "other_starts_relaxed_by_dft_lie_higher_by_eV": [0.74, 0.94, 0.95, 1.15, 1.26], "bonded_neighbours_Å": {"F172": "Ga45 1.95, Ga44 1.96", "Ga45": "F95 1.85, F170 1.86, F169 1.90, F172 1.95, F97 1.98, F96 1.99", "F169": "Ga45 1.90, Ga47 1.97", "F170": "Ga45 1.86, Ga40 1.89", "F95": "Ga45 1.85, Ga15 1.92", "Ga15": "F174 1.71, F179 1.89, F99 1.90, F177 1.91, F95 1.92", "Ga31": "F139 1.72, F138 1.84, F137 1.90, F166 1.91, F127 2.01", "Ga16": "F102 1.85, F101 1.87, F100 1.89, F177 1.90, F99 1.91, F98 1.93"}, "gap_eV": {"r²SCAN+rVV10": 4.44, "HSE06-D3(BJ)": 5.98}, "dipole_e_Å": 0.3}, {"state": "(GaF₂(OCH₃))₂", "formula": "Ga₂C₂H₆O₂F₄", "bonded_neighbours_Å": {"Ga1": "F3 1.73, F2 1.73, O12 1.90, O4 1.90", "Ga9": "F11 1.73, F10 1.73, O12 1.90, O4 1.90"}, "bader_charges_e": {"Ga1": 2.05, "Ga9": 2.05, "F11": -0.72, "O12": -1.22}}, {"state": "Si(CH₃)₃(OCH₃)", "formula": "SiC₄H₁₂O", "bonded_neighbours_Å": {"Si1": "O14 1.65, C6 1.86, C10 1.87, C2 1.87"}, "bader_charges_e": {"Si1": 3.05, "C10": -0.73, "O14": -1.42}}, {"state": "SiF(CH₃)₃", "formula": "SiC₃H₉F", "bonded_neighbours_Å": {"Si1": "F2 1.61, C11 1.86, C3 1.86, C7 1.86"}, "bader_charges_e": {"Si1": 3.06, "F2": -0.88, "C11": -0.75}}]}, "run_times": ["r²SCAN+rVV10 relaxation in our DFT code, with the learned potential PET-MAD choosing the steps, 15 runs (188 to 196 atoms): 59 to 362 s each on 16 vCPUs (AMD EPYC, AMD EPYC 9755, Intel Xeon).", "r²SCAN+rVV10 single point in our DFT code, with a search for lower electronic states, 15 runs (188 to 196 atoms): 98 to 259 s each on 16 vCPUs (AMD EPYC, AMD EPYC 9755).", "search for low forms with the learned potential PET-MAD and D3(BJ), 5 runs (188 to 196 atoms): 2,524 to 4,671 s each on 16 vCPUs (AMD EPYC, Intel Xeon).", "search for low forms with the learned potential PET-MAD and D3(BJ) (192 atoms): 2,441 s on 32 vCPUs (Intel Xeon).", "rev-vdW-DF2 single point in our DFT code, with a search for lower electronic states, 4 runs (188 to 196 atoms): 71 to 220 s each on 16 vCPUs (AMD EPYC, AMD EPYC 9755, Intel Xeon).", "RPBE single point in our DFT code, with a search for lower electronic states, 4 runs (188 to 196 atoms): 50 to 176 s each on 16 vCPUs (AMD EPYC, AMD EPYC 9755).", "HSE06-D3(BJ) single point in our DFT code, with a search for lower electronic states, 2 runs (188 to 192 atoms): 20 to 21 s each on one H200.", "ωB97M-V single point in our DFT code, with a search for lower electronic states (192 atoms): 58 s on one H200.", "HSE06-D3(BJ) single point in our DFT code, with a search for lower electronic states (196 atoms): 1,856 s on 16 vCPUs (Intel Xeon 6975P-C).", "a run of our DFT code that needed more memory (196 atoms): 763 s on 16 vCPUs (Intel Xeon 6975P-C).", "ωB97M-V single point in our DFT code, with a search for lower electronic states (196 atoms): 1,885 s on 32 vCPUs (AMD EPYC 9755).", "search for a molecule's low forms with the learned potential OrbMol-v2, 7 runs (2 to 18 atoms): 9 to 36 s each on 8 vCPUs (AMD EPYC, Intel Xeon).", "r²SCAN+rVV10 relaxation of a molecule in our DFT code, with the learned potential OrbMol-v2 choosing the steps, 7 runs (2 to 18 atoms): 12 to 242 s each on 16 vCPUs (AMD EPYC, Intel Xeon).", "r²SCAN+rVV10 single point of a molecule in our DFT code, with a search for lower electronic states, 6 runs (2 to 18 atoms): 29 to 199 s each on 8 vCPUs (AMD EPYC, Intel Xeon).", "rev-vdW-DF2 single point of a molecule in our DFT code, with a search for lower electronic states, 6 runs (2 to 18 atoms): 18 to 75 s each on 8 vCPUs (AMD EPYC, Intel Xeon).", "RPBE single point of a molecule in our DFT code, with a search for lower electronic states, 6 runs (2 to 18 atoms): 9 to 64 s each on 8 vCPUs (AMD EPYC, Intel Xeon).", "HSE06-D3(BJ) single point of a molecule in our DFT code, with a search for lower electronic states, 4 runs (2 to 14 atoms): 19 to 38 s each on 8 vCPUs (AMD EPYC).", "ωB97M-V single point of a molecule in our DFT code, with a search for lower electronic states, 3 runs (2 to 6 atoms): 61 to 80 s each on 8 vCPUs (AMD EPYC).", "ωB97M-V single point in our DFT code, with a search for lower electronic states, 2 runs (188 atoms): 59 to 64 s each on one H100.", "HSE06-D3(BJ) single point of a molecule in our DFT code, with a search for lower electronic states, 2 runs (8 to 16 atoms): 59 to 66 s each on 16 vCPUs (AMD EPYC, Intel Xeon).", "ωB97M-V single point of a molecule in our DFT code, with a search for lower electronic states, 2 runs (8 to 16 atoms): 148 to 442 s each on 16 vCPUs (Intel Xeon).", "HSE06-D3(BJ) single point in our DFT code, with a search for lower electronic states (188 atoms): 21 s on one H100.", "r²SCAN+rVV10 single point of a molecule in our DFT code, with a search for lower electronic states (16 atoms): 114 s on 16 vCPUs (Intel Xeon).", "rev-vdW-DF2 single point of a molecule in our DFT code, with a search for lower electronic states (16 atoms): 35 s on 16 vCPUs (AMD EPYC).", "RPBE single point of a molecule in our DFT code, with a search for lower electronic states (16 atoms): 26 s on 16 vCPUs (AMD EPYC).", "HSE06-D3(BJ) single point of a molecule in our DFT code, with a search for lower electronic states (18 atoms): 10 s on one H200.", "ωB97M-V single point of a molecule in our DFT code, with a search for lower electronic states, 2 runs (14 to 18 atoms): 18 to 20 s each on one H200.", "a run of our DFT code that needed more memory (14 atoms): 55 s on 8 vCPUs (AMD EPYC).", "r²SCAN+rVV10 single point of the bulk crystal in our DFT code, with a search for lower electronic states (8 atoms): 5 s on 16 vCPUs (AMD EPYC).", "rev-vdW-DF2 single point of the bulk crystal in our DFT code, with a search for lower electronic states (8 atoms): 5 s on 16 vCPUs (AMD EPYC).", "RPBE single point of the bulk crystal in our DFT code, with a search for lower electronic states (8 atoms): 4 s on 16 vCPUs (AMD EPYC).", "HSE06-D3(BJ) single point of the bulk crystal in our DFT code, with a search for lower electronic states (8 atoms): 56 s on 16 vCPUs (AMD EPYC).", "ωB97M-V single point of the bulk crystal in our DFT code, with a search for lower electronic states (8 atoms): 18 s on one H200."]}